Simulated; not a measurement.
{"formula": "CuMnTe3", "space_group": "P-1", "property": "relaxed structure and formation energy", "method": {"name": "r²SCAN+rVV10", "program": "dft"}, "notes": ["A learned potential took the relaxation's first steps, and DFT finished it. No distortion of lower symmetry was looked for, except any that an order of spins or orbitals brings, so the crystal may be unstable against one.", "The values with spin–orbit coupling rest on a further run, with no atom moved and the spins started along c. All the others leave it out.", "The hull is built from a list of measured and predicted phases of these elements, in the same method. Most of those were relaxed by a learned potential and then loosely by DFT, which in a few left the potential's cell as it was.", "In our tests the cohesive energies of 22 transition metals missed by 0.4 eV per atom on average, and a compound carries its elements' errors in proportion.", "The states at the Fermi level are averaged over about 0.1 eV.", "A label such as Cu1 counts that element's sites, in the structure's order.", "The formation energy is relative to fcc Cu, antiferromagnetic δ-Mn (lower in r²SCAN+rVV10 than its usual form) and trigonal Te.", "Our list of phases has no other structure of this formula, so none was compared.", "r²SCAN+rVV10 can give a metal moments that are too large, or that the real one lacks, and can choose the wrong order."], "values": {"formation_energy_eV_per_atom": -0.236, "energy_above_hull_meV_per_atom": 41, "cohesive_energy_eV_per_atom": 3.26, "band_gap_eV": 0.0, "states_at_fermi_level_per_eV_per_atom": 0.26, "unenhanced_sommerfeld_coefficient_mJ_per_K2_per_mol_of_atoms": 0.62, "density_g_per_cm3": 6.41, "volume_Å3_per_atom": 25.98, "magnetic_order": "ferromagnetic", "kind_of_order_is_decided_in_this_method": true, "net_moment_μB_per_formula_unit": 3.5, "formation_energy_with_spin_orbit_eV_per_atom": -0.232, "band_gap_with_spin_orbit_eV": 0.0, "states_at_fermi_level_with_spin_orbit_per_eV_per_atom": 0.28, "dimensions_of_bonding": 3, "is_polar": false, "nearest_neighbours_Å": {"Cu–Te": 2.51, "Mn–Te": 2.71}, "neighbours": {"Cu1 and Cu2": "4 Te at 2.51 to 2.56 Å [CuTe₄ tetrahedron, angles 99 to 122°]", "Mn1": "6 Te (1 at 2.71, 4 at 2.72 and 1 at 2.81 Å) [MnTe₆ octahedron, angles 84 to 98°]", "Mn2": "6 Te at 2.71 to 2.96 Å [MnTe₆ octahedron, angles 81 to 99°]", "Te1": "1 Cu at 2.52 Å and 2 Mn at 2.72 and 2.73 Å", "Te2 and Te5": "1 Cu at 2.54 to 2.56 Å and 3 Mn at 2.71 to 2.81 Å", "Te3 and Te6": "2 Cu at 2.51 to 2.55 Å, 1 Mn at 2.75 to 2.76 Å and 1 Te at 2.90 Å", "Te4": "1 Cu at 2.53 Å, 2 Mn at 2.71 and 2.96 Å and 1 Te at 2.90 Å"}, "shortest_distances_of_other_pairs_Å": {"Mn–Mn": 3.94}, "lowest_mixture_of_other_formulas": [{"formula": "CuMn2Te4", "space_group": "Fd-3m", "share_of_atoms": 0.7, "formation_energy_eV_per_atom": -0.376, "structure_is_by_analogy": true}, {"formula": "CuTe", "space_group": "Pmmn", "share_of_atoms": 0.2, "formation_energy_eV_per_atom": -0.069, "structure_is_from": "the Materials Project"}, {"formula": "Te", "share_of_atoms": 0.1}], "energy_above_that_mixture_meV_per_atom": 41}, "structure": {"cell": {"a": 7.043, "b": 8.544, "c": 8.891, "alpha": 86.08, "beta": 79.81, "gamma": 80.92}, "sites": [["Cu", "2i", 0.1728, 0.2683, 0.0878], ["Cu", "2i", 0.3248, 0.9066, 0.7311], ["Mn", "2i", 0.2427, 0.4175, 0.5861], ["Mn", "2i", 0.2493, 0.7412, 0.2403], ["Te", "2i", 0.1121, 0.1319, 0.6174], ["Te", "2i", 0.1319, 0.4533, 0.3066], ["Te", "2i", 0.1709, 0.7362, 0.9489], ["Te", "2i", 0.3485, 0.4179, 0.8646], ["Te", "2i", 0.3817, 0.7097, 0.5169], ["Te", "2i", 0.3938, 0.0219, 0.1543]], "relaxed_in": "r²SCAN+rVV10", "before_relaxation": {"source": "a calculated one from the Alexandria database", "space_group": "C2/c", "cell": {"a": 12.634, "b": 11.968, "c": 6.942, "beta": 103.89}, "sites": [["Cu", "8f", 0.1722, 0.0875, 0.3213], ["Mn", "4e", 0, 0.4158, 0.25], ["Mn", "4e", 0, 0.7487, 0.25], ["Te", "8f", 0.1154, 0.417, 0.631], ["Te", "8f", 0.1274, 0.2699, 0.1282], ["Te", "8f", 0.1335, 0.1038, 0.6618]]}}, "notes_on_the_results": {"notes": ["The crystal's relaxation began in space group C2/c with 20 atoms in the primitive cell, and didn't keep that symmetry.", "Through its 4 Te, each Cu shares corners with 2 Cu (Cu–Te–Cu 107 to 111°) and 7 Mn. Through its 6 Te, Mn1 shares edges with 5 Mn, and corners with 6 Cu. Through its 6 Te, Mn2 shares edges with 3 Mn, and corners with 8 Cu."], "on_the_method": {"known_error": "On compounds with a large volume per atom in our tests, it missed measured formation enthalpies by 0.06 eV per atom and volumes by 1.7% on average. Its competing phases and elements may have used any of our builds. Put on one zero, their energies agreed within 0.13 meV per atom in nine of ten, but about one magnetic run in fifty ended in another state."}}, "run_times": {"relaxation_and_ground_state": ["The learned potential PET-OMat, first guess at the structure, which DFT may not use (20 atoms): 10 s on 4 vCPUs (AMD EPYC).", "r²SCAN+rVV10 single point, 41 runs (spin-polarised): from 15 s (20 atoms, 24 k-points) to 3.8 min (40 atoms, 48 k-points, light settings) on 16 vCPUs, summing to 59 min.", "r²SCAN+rVV10 relaxation, 6 runs (spin-polarised): from 52 s (20 atoms, 90 k-points, 7 steps) to 9.0 min (80 atoms, 24 k-points, 9 steps) on 16 vCPUs, summing to 26 min.", "r²SCAN+rVV10 single point with band energies, 3 runs (20 atoms, 200 k-points, spin-polarised): from 66 s (bands at 15 k-points) to 5.4 min (bands at 274 k-points) on 16 vCPUs, summing to 8.9 min.", "r²SCAN+rVV10 single point with density of states (20 atoms, 45 k-points, 360-point k-mesh for the density of states, spin-polarised): 42 s on 16 vCPUs (AMD EPYC).", "r²SCAN+rVV10+SOC single point with density of states (20 atoms, 45 k-points, 360-point k-mesh for the density of states): 7.0 min on 16 vCPUs (Intel Xeon).", "Together these used 27 vCPU-hours."]}}